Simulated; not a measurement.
{"formula": "C17H18O3", "space_group": "P-1", "property": "orbital make-up of the electronic states", "method": {"name": "r²SCAN+rVV10, with Löwdin's projections of the states", "program": "our DFT code", "known_error": "In our tests on 61 crystals, our DFT code and VASP agreed within 0.05 eV on a centre and 1 point on a share nine times in ten, but another choice of orbitals often changes a share by 10 to 60% of itself, and typically moves a centre by 0.1 eV, or by 0.3 for an early metal's d and 0.7 for a metal's p."}, "notes": ["Our DFT code projects the states on free atoms' orbitals, made orthogonal by Löwdin's method, and our own script averages over energy, so counts and shares are approximate.", "A shell's centre is the mean energy of the middle 80% of its filled states, over all its element's atoms, and its marks are the means around their 10% and 90% points. Its count includes its share of the bonds, so a formally empty shell has one too.", "What a shell has below the lowest energy that is counted, as in the 2s bands of N, O and F, is left out, so its count can be short.", "Energies are from the valence-band top, and states are counted down to −12 eV. A shell may have gaps between its marks, so its centre is a mean and needn't be a level. Weight in a distant band can pull a mark far out, and the centre too.", "The shares of the highest filled and the lowest empty state are means over any states that are degenerate with them. Those within 0.3 eV can differ, since a flatter band nearby can outweigh that state.", "The rest of the states lies in shells that aren't named, such as most elements' outer s, or in no orbital, as between the atoms.", "The remaining notes are on the crystal's structure and ground state.", "In a crystal of molecules, the gap in r²SCAN+rVV10 was typically 35 to 45% narrower than by G₀W₀ in our tests."], "caution": "The crystal's structure or ground state is in some doubt; see the notes after the results.", "values": {"filled_shells": {"C 2p": {"electrons_per_atom": 2.8, "centre_eV": -4.61, "lower_mark_eV": -9.0, "upper_mark_eV": -1.0}, "H 1s": {"electrons_per_atom": 0.7, "centre_eV": -5.21, "lower_mark_eV": -9.6, "upper_mark_eV": -2.5}, "O 2p": {"electrons_per_atom": 4.4, "centre_eV": -3.71, "lower_mark_eV": -7.4, "upper_mark_eV": -0.6}}, "shares_within_0.3_eV_of_the_valence_band_top_percent": {"C 2p": 50, "O 2p": 45, "H 1s": 2, "the rest": 3}, "shares_within_0.3_eV_of_the_conduction_band_bottom_percent": {"C 2p": 78, "O 2p": 16, "H 1s": 3, "the rest": 3}, "shares_of_the_highest_filled_state_percent": {"C 2p": 83, "O 2p": 15, "H 1s": 2, "the rest": 1}, "shares_of_the_lowest_empty_state_percent": {"C 2p": 78, "O 2p": 16, "H 1s": 3, "the rest": 3}}, "structure": {"cell": {"a": 6.013, "b": 10.102, "c": 11.415, "alpha": 80.4, "beta": 88.75, "gamma": 80.74}, "sites": [["C", "2i", -0.0007, 0.3099, 0.2295], ["C", "2i", 0.0391, 0.322, 0.1083], ["C", "2i", 0.03, 0.2309, 0.8199], ["C", "2i", 0.0963, 0.7289, 0.5197], ["C", "2i", 0.1121, 0.872, 0.1266], ["C", "2i", 0.0763, 0.232, 0.686], ["C", "2i", 0.1405, 0.7301, 0.3877], ["C", "2i", 0.1076, 0.3314, 0.4345], ["C", "2i", 0.1461, 0.3507, 0.3055], ["C", "2i", 0.1944, 0.0909, 0.6709], ["C", "2i", 0.2261, 0.3755, 0.0596], ["C", "2i", 0.2274, 0.3374, 0.6396], ["C", "2i", 0.2495, 0.3655, 0.5112], ["C", "2i", 0.3229, 0.8398, 0.0911], ["C", "2i", 0.3337, 0.4048, 0.2548], ["C", "2i", 0.3733, 0.4166, 0.1337], ["C", "2i", 0.456, 0.0548, 0.3198], ["H", "2i", 0.0521, 0.6666, 0.1705], ["H", "2i", 0.0357, 0.9785, 0.1172], ["H", "2i", 0.0798, 0.832, 0.5405], ["H", "2i", 0.0766, 0.7109, 0.9481], ["H", "2i", 0.1453, 0.7344, 0.7349], ["H", "2i", 0.2208, 0.6296, 0.3719], ["H", "2i", 0.193, 0.2126, 0.8654], ["H", "2i", 0.2427, 0.6714, 0.571], ["H", "2i", 0.2571, 0.8001, 0.3555], ["H", "2i", 0.2547, 0.386, 0.9646], ["H", "2i", 0.2799, 0.042, 0.3205], ["H", "2i", 0.4055, 0.7348, 0.1016], ["H", "2i", 0.4211, 0.9173, 0.0529], ["H", "2i", 0.3902, 0.4168, 0.48], ["H", "2i", 0.4517, 0.4396, 0.3083], ["H", "2i", 0.4997, 0.0923, 0.3992], ["H", "2i", 0.5066, 0.8752, 0.759], ["H", "2i", 0.5214, 0.4575, 0.0982], ["O", "2i", 0.0984, -0.001, 0.6545], ["O", "2i", 0.3255, 0.3929, 0.7058], ["O", "2i", 0.4173, 0.0785, 0.6832]], "relaxed_in": "r²SCAN+rVV10", "starting_structure": "a measured one from the Crystallography Open Database"}, "ground_state": {"method": "r²SCAN+rVV10", "program": "our DFT code", "energy_above_hull_meV_per_atom": 187, "magnetic_order": "none"}, "notes_on_the_results": {"notes": ["The remaining notes are on the crystal's structure and ground state.", "The crystal's relaxation moved far from the starting structure.", "Its volume ends 8% smaller than in the measured structure from which it began. The calculation leaves out thermal and zero-point expansion."]}, "run_times": {"this_property": ["Our DFT code, r²SCAN+rVV10 single point with density of states (76 atoms, 45 k-points, 300-point k-mesh for the density of states): 1.9 min on 16 vCPUs (AMD EPYC)."]}}